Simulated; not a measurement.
{"formula": "Ni2RhPd", "space_group": "P4/mmm", "property": "magnetic moments under pressure", "method": {"name": "r²SCAN, from cells of slightly less and more volume with the shape and atoms relaxed, at 0 K", "program": "dft", "known_error": "In our tests of r²SCAN on three strongly magnetic metals, the net moment's fall with pressure was within 12% of the measured one in two of them, but three times too small in YFe₂, and in 29 crystals whose d ln m/d ln V was 1 or more, another meta-GGA found no magnetic order in half, and typically differed by a factor of two in the rest."}, "notes": ["The remaining notes are on the crystal's structure and ground state.", "r²SCAN can give a metal moments that are too large, or that the real one lacks, and can choose the wrong order."], "caution": "The crystal's structure or ground state is in some doubt; see the notes after the results.", "structure": {"cell": {"a": 2.651, "c": 7.206}, "sites": [["Ni", "2g", 0, 0, 0.2443], ["Rh", "1c", 0.5, 0.5, 0], ["Pd", "1d", 0.5, 0.5, 0.5]], "relaxed_in": "r²SCAN", "starting_structure": "a calculated one from the Alexandria database"}, "values": {"log_moment_slope_with_log_volume": 0.71, "hydrostatic_bulk_modulus_GPa": 212}, "ground_state": {"method": "r²SCAN", "program": "dft", "energy_above_hull_meV_per_atom": 29, "magnetic_order": "ferromagnetic"}, "notes_on_the_results": {"notes": ["With 2% less and more volume (steps of 0.02 in ln V), and the shape and atoms relaxed, in the same magnetic order, the pressure changes by +4.45 and −4.02 GPa, which is a bulk modulus of 212 GPa. Each 1% of volume changes a by 0.32% and c by 0.35%.", "The integral of the spin density's size, which is 0.89 μB per atom, changes by −1.45% when squeezed and by +1.39% when stretched, so d ln m/d ln V is 0.71. The net moment changes by −0.036 and +0.035 μB per formula unit.", "The remaining notes are on the crystal's structure and ground state.", "The ground state leaves out spin–orbit coupling, which is strong on Rh, and can change or remove the moments, and with them the order and any gap."]}, "run_times": {"this_property": ["r²SCAN relaxation in a fixed cell, 7 runs (4 atoms, 4,056 k-points, spin-polarised): from 13 s to 24 s (both of those: 1 step) on 16 vCPUs, summing to 2.0 min."]}}